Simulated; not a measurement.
{"formula": "C20H22F4O6S2", "space_group": "C2", "property": "relaxed structure and formation energy", "method": {"name": "r²SCAN+rVV10", "program": "dft", "known_error": "On molecular and organic crystals with hydrogen in our tests, none with a Hubbard U, it put 14 formation energies 0.1 eV per atom below their measured enthalpies, and made volumes 5% too small, on average. Its competing phases and elements may have used any of our builds. Put on one zero, their energies agreed within 0.13 meV per atom in nine of ten, but about one magnetic run in fifty ended in another state."}, "notes": ["The hull is built from a list of measured and predicted phases of these elements, in the same method. Most of those were relaxed by a learned potential and then loosely by DFT, which in a few left the potential's cell as it was.", "The formation energy leaves out zero-point energy, which matters with so much hydrogen.", "The cohesive energy is relative to free atoms, and not to free molecules.", "An organic compound can lie far above the hull and still keep, since its bonds change only over high barriers.", "The groups are judged by their atoms' distances, and leave out bonds to metals.", "A label such as C1 counts that element's sites, in the structure's order.", "The formation energy is relative to graphite, H₂ molecules, O₂ molecules, orthorhombic S₈ and F₂ molecules.", "Our list of phases has no other structure of this formula, so none was compared.", "In a crystal of molecules, the gap in r²SCAN+rVV10 was typically 35 to 45% narrower than by G₀W₀ in our tests."], "values": {"formation_energy_eV_per_atom": -0.412, "energy_above_hull_meV_per_atom": 248, "cohesive_energy_eV_per_atom": 4.71, "band_gap_eV": 4.44, "gap_is_direct": false, "least_direct_gap_eV": 4.48, "density_g_per_cm3": 1.6, "volume_Å3_per_atom": 9.57, "magnetic_order": "none", "covalent_groups_of_non_metals_per_formula_unit": {"C20H22F4O6S2": 1}, "dimensions_of_bonding": 0, "is_polar": true, "nearest_neighbours_Å": {"C–H": 1.08, "C–C": 1.39, "C–F": 1.4, "O–S": 1.43, "C–O": 1.45}, "neighbours": {"C1 and C2": "1 H at 1.09 Å, 1 F at 1.40 Å and 2 C at 1.50 to 1.51 Å", "C3": "2 H at 1.09 Å (109° apart), 1 O at 1.45 Å and 1 C at 1.50 Å (O–C–C 106°)", "C4": "2 C at 1.39 Å (121° apart) and 1 S at 1.75 Å", "C5, C7, C8 and C10": "1 H at 1.08 to 1.09 Å and 2 C at 1.39 to 1.40 Å (C–C–C 119 to 122°)", "C6": "3 H at 1.09 Å and 1 C at 1.50 Å", "C9": "3 C (2 at 1.40 and 1 at 1.50 Å)", "H1, H2, H3, H4, H5, H6, H7, H8, H9, H10 and H11": "1 C at 1.08 to 1.09 Å", "O1 and O3": "1 S at 1.43 Å", "O2": "1 C at 1.45 Å and 1 S at 1.59 Å (C–O–S 119°)", "S": "3 O (2 at 1.43 and 1 at 1.59 Å) and 1 C at 1.75 Å", "F1 and F2": "1 C at 1.40 Å"}, "lowest_mixture_of_other_formulas": [{"formula": "(H3O)F", "space_group": "Pnma", "share_of_atoms": 0.37, "formation_energy_eV_per_atom": -1.363, "structure_is_from": "the Materials Project"}, {"formula": "C", "share_of_atoms": 0.343}, {"formula": "CH4", "space_group": "I-43m", "share_of_atoms": 0.139, "formation_energy_eV_per_atom": -0.258, "structure_is_from": "the Materials Project"}, {"formula": "H2O", "space_group": "R-3", "share_of_atoms": 0.111, "formation_energy_eV_per_atom": -1.067, "structure_is_from": "the Materials Project"}, {"formula": "S", "share_of_atoms": 0.037}], "energy_above_that_mixture_meV_per_atom": 248}, "structure": {"cell": {"a": 24.088, "b": 5.489, "c": 7.87, "beta": 96.44}, "sites": [["C", "4c", 0.0099, -0.0184, 0.0947], ["C", "4c", 0.0438, 0.2035, 0.1533], ["C", "4c", 0.0688, 0.1819, 0.3367], ["C", "4c", 0.159, 0.4053, 0.6645], ["C", "4c", 0.169, 0.1893, 0.7551], ["C", "4c", 0.1735, 0.7216, 0.1353], ["C", "4c", 0.2027, 0.5609, 0.6349], ["C", "4c", 0.2236, 0.1315, 0.8181], ["C", "4c", 0.2318, 0.7849, 0.2073], ["C", "4c", 0.2432, 1, 0.3007], ["H", "4c", 0.0176, 0.3654, 0.1386], ["H", "4c", 0.0257, 0.9666, 0.831], ["H", "4c", 0.0383, 0.1109, 0.4158], ["H", "4c", 0.1056, 0.0646, 0.349], ["H", "4c", 0.1346, 0.0711, 0.777], ["H", "4c", 0.1496, 0.6488, 0.2339], ["H", "4c", 0.1509, 0.8817, 0.0826], ["H", "4c", 0.1731, 0.583, 0.0357], ["H", "4c", 0.1942, 0.7301, 0.5661], ["H", "4c", 0.2093, 0.124, 0.3202], ["H", "4c", 0.2319, 0.965, 0.8905], ["O", "4c", 0.0523, 0.3392, 0.6714], ["O", "4c", 0.0847, 0.4268, 0.3921], ["O", "4c", 0.0858, 0.7491, 0.5953], ["S", "4c", 0.0903, 0.489, 0.5904], ["F", "4c", 0.0428, 0.773, 0.1276], ["F", "4c", 0.0872, 0.2348, 0.0499]], "relaxed_in": "r²SCAN+rVV10", "before_relaxation": {"source": "a measured one from the Crystallography Open Database", "space_group": "C2", "cell": {"a": 24.886, "b": 5.67, "c": 7.976, "beta": 99.07}, "sites": [["C", "4c", 0.0094, 0, 0.095], ["C", "4c", 0.0433, 0.2143, 0.1593], ["C", "4c", 0.0657, 0.1962, 0.3472], ["C", "4c", 0.1605, 0.4072, 0.6698], ["C", "4c", 0.1708, 0.1951, 0.7609], ["C", "4c", 0.173, 0.7025, 0.1442], ["C", "4c", 0.2034, 0.5517, 0.6361], ["C", "4c", 0.2247, 0.1313, 0.819], ["C", "4c", 0.2313, 0.7738, 0.2109], ["C", "4c", 0.2431, 0.9833, 0.3046], ["H", "4c", 0.0199, 0.3581, 0.1401], ["H", "4c", 0.0233, 0.9935, 0.8466], ["H", "4c", 0.0374, 0.1381, 0.4113], ["H", "4c", 0.0971, 0.0869, 0.3661], ["H", "4c", 0.1416, 0.0975, 0.7825], ["H", "4c", 0.1523, 0.6924, 0.2389], ["H", "4c", 0.1563, 0.8205, 0.0625], ["H", "4c", 0.1728, 0.5486, 0.0882], ["H", "4c", 0.1961, 0.6941, 0.5738], ["H", "4c", 0.214, 0.0801, 0.3278], ["H", "4c", 0.232, 0.9882, 0.8803], ["O", "4c", 0.0559, 0.3575, 0.6821], ["O", "4c", 0.0827, 0.4364, 0.4014], ["O", "4c", 0.0897, 0.7512, 0.6049], ["S", "4c", 0.0924, 0.4974, 0.599], ["F", "4c", 0.0407, 0.7936, 0.136], ["F", "4c", 0.087, 0.2383, 0.068]]}}, "measured": ["Measured at 93 K: a = 24.886 Å, b = 5.670 Å, c = 7.976 Å and β = 99.07° (Journal of the American Chemical Society, 2006; COD 4111272). The relaxed volume is 7.0% smaller. In the measured cell, the relaxed fractional coordinates put every atom but H within 0.15 Å of its measured place, and every H within 0.48 Å. A measured place of H is often rough, above all where it was found with X-rays, which hardly see H and put it too near the atom that it is bonded to."], "notes_on_the_results": {"notes": ["DFT reaches this structure both by itself and after a learned potential has taken the relaxation's first steps. No distortion of lower symmetry was looked for, except any that an order of spins or orbitals brings, so the crystal may be unstable against one.", "Its volume ends 7% smaller than in the measured structure from which it began. The calculation leaves out thermal and zero-point expansion.", "The strongest bonds, judged by their lengths, form separate C₂₀H₂₂O₆S₂F₄ groups, and the shortest contact between those is H–F at 2.32 Å. Between atoms other than H it is O–F at 2.91 Å.", "No moments survive from a start with parallel spins.", "The band gap is indirect, from the zone-boundary point k = (1, 0, −0.5) to a point near k = (0.83, 0.43, 0). The least direct gap lies at a point near k = (0.17, 0.43, 0). Here k is in the reciprocal axes of the conventional cell."]}, "run_times": {"relaxation_and_ground_state": ["The learned potential PET-MAD, first guess at the structure, which DFT may not use (54 atoms): 35 s on 4 vCPUs (AMD EPYC).", "r²SCAN+rVV10 single point, 2 runs (54 atoms, 25 k-points, spin-polarised): 16 to 20 s each on 16 vCPUs (AMD EPYC).", "r²SCAN+rVV10 relaxation, 4 runs (54 atoms): from 11 s (25 k-points, 2 steps) to 49 s (25 k-points, 16 steps) on 16 vCPUs (AMD EPYC), summing to 2.0 min.", "r²SCAN+rVV10 single point with band energies, 2 runs (54 atoms, 25 k-points): 26 s (bands at 55 k-points) and 28 s (bands at 32 k-points) on 16 vCPUs (AMD EPYC).", "Together these used 58 vCPU-minutes."]}}